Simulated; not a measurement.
{"defect": "interstitial H", "place": "9.1 Å from the electrode's outer plane at interface 1, in the monoclinic HfO₂", "stack": "monoclinic HfO₂(001) between TaC(001) electrodes", "series": ["Interstitial H, in a stack of monoclinic HfO₂(001) between TaC(001) electrodes, by its depth", "Interstitials in the middle of the oxide, in a stack of monoclinic HfO₂(001) between TaC(001) electrodes, by the element", "Interstitial H in the middle of the oxide, for monoclinic HfO₂ between electrodes, by the electrode"], "model": "The clean cell has 310 atoms and an area of 132 Å², with sides of 11.5 and 11.6 Å. It repeats the electrode and the oxide with no vacuum, so it's a shorted capacitor with two interfaces, whose outer planes of metal are 19.3 Å apart. The electrode is 5 atomic planes of rock-salt TaC(001). It's strained by +1.8% and +0.5% in the plane, to fit the oxide, which has r²SCAN's lattice. The oxide has its exact formula, with no further oxygen for the electrode. From interface 1 to 2, its planes of 10 cations have 13, 17, 20, 20, 20, 18 and 12 O atoms before, between and after them. The electrode has drawn O outwards, so that the oxide's outer layers are rebuilt and have O vacancies of their own. The learned potential PET-MAD annealed its faces from 2200 K, with springs that kept the electrode whole and the layers from mixing. r²SCAN took the lowest of 2 such stacks, tried 14 local disturbances on it (none of the last round lowered it by over 0.06 eV), and relaxed its atoms and period. It is one model, and a real interface has many structures. ", "method": "Plane-wave PAW DFT, with waves that fade out about a cutoff of 510 eV and end at 561, a shifted 2×2×1 k-mesh and 0.2 eV of Gaussian smearing, extrapolated to none. The meta-GGA r²SCAN and the screened hybrid HSE06 each relaxed all the atoms, and the meta-GGA LAK is a single point on r²SCAN's structures. Each functional's last run had a search for lower electronic states, and a free spin unless a note says otherwise. A hybrid gives the oxide the widest gap of these, and is the least suited to the metal. The learned potential PET-MAD relaxed 28 starts at this site. r²SCAN relaxed 3 of the resulting forms, and then the lowest with its ions moved as for a higher and a lower charge. HSE06 began from r²SCAN's lowest, from any near rival of another charge, and with those moves if a level lay near the Fermi level. Before r²SCAN's lowest form was chosen, another learned potential relaxed 64 distortions of the best so far, and r²SCAN relaxed 1 of the new forms that it gave. The lattice is the clean stack's. Every formation energy includes r²SCAN's step to a 4×4×1 mesh, which is +0.00 eV. The oxide's band edges are its bulk's in the same functional, lined up by the potential at its inner atoms. The cell is neutral, so any charge on the defect comes from the electrodes, whose Fermi level sets it. Every value is for this cell's 7.5 × 10¹³ defects per cm², with no correction to a lone defect. Inside the oxide that density favours smaller charges, lowers a positive defect's levels and raises a negative one's. No value has vibrations or temperature.", "known_errors": "Against 10 measured barriers for electrons, in stacks with stoichiometric interfaces, HSE06 was 1.34 eV off on average (42% of their size), mostly too low. That failed our check, as it did no better between like cases than predicting no change. Against 8 measured barriers for electrons, in stacks with oxidised interfaces, HSE06 was 0.80 eV off on average (25% of their size), mostly too low. That failed our check, as it did no better between like cases than predicting no change. A defect's shift of the barrier had the measured sign in 9 of 9 cases in HSE06, as a median over sites, though 7 of those medians were under 0.1 eV. No formation energy or size of a shift was checked. Where this model's barriers differ from a real gate's, a defect inside the oxide can take another charge there, and its energy differs by about its charge times that. In r²SCAN, doubling the cell's area (at one k-point) lowered the formation energies of charged defects inside the oxide by 0.07 to 0.21 eV in HfO₂ (four cases, averaging 3.5% of their mean size) and by 0.4 to 0.5 eV in SiO₂ (three, 23%). It moved two in amorphous Al₂O₃ by −0.1 and +0.7 eV, the second of which had rebuilt the small cell's glass, and two at an interface by up to 0.06 eV. A harder search, from other random starts, agreed within 0.02 eV in 22 of 23 sampled cases, and lowered one O vacancy in a glass by 1.4 eV (23%). Both used only PET-MAD. Further starts from another learned potential lowered 5 of 50 cases by over 0.1 eV, by a median of 0.4 eV (19%) and up to 4.8, and the method says whether this case had those. No search annealed, so a lower form can still be missed, above all in a glass.", "notes": ["Only places within 3 to 4 Å of one void were tried."], "conventions": "A formation energy exchanges atoms with H₂ molecules. Edges and peaks count from the Fermi level, and the near atoms' places from the defect, with z rising through the oxide from interface 1 to 2. The barrier runs from the Fermi level to the oxide's conduction edge, and HSE06's is for its own relaxed stack. The bands' shift fades towards a far electrode because the two are shorted. A peak is one in the density of Kohn–Sham states on the oxide's atoms near the defect, between −5 and +2.8 eV, and isn't a charge transition level. An orbital of both spins that lay wholly on those atoms would count as two states. The defect's charge state counts from the clean site, and is inferred from the count of electrons, the spin and the electrode's gain of Bader electrons, where those agree. Other charge states are given if they were found within 0.7 eV in r²SCAN, or 0.35 in HSE06. The electrode's gain is a tenth to four fifths of the charge, since the oxide's polarisation offsets part of it, and its outer layer can take part.", "formation_energy_eV": {"HSE06": 0.72, "LAK": 0.6, "r²SCAN": 0.64}, "inferred_charge_state": {"HSE06": "−1", "LAK": "−1", "r²SCAN": "−1"}, "agreement_of_the_functionals": {"formation_energy": "the same sign in all, with a spread of 0.12 eV, or 18% of its mean size"}, "relaxed_structure": {"HSE06": {"bonds_angstrom": {"H311": {"Hf206": 1.95, "Hf201": 2.16, "Hf237": 2.32}}, "largest_move_of_a_host_atom_angstrom": {"within 5 Å": 0.3, "beyond": 0.07}, "near_atoms_angstrom": {"H311": [0.0, 0.0, 0.0], "Hf206": [0.72, 1.79, -0.28], "O216": [1.97, 0.23, 0.75], "Hf201": [1.6, -1.3, -0.64], "O222": [0.18, -1.9, 1.06], "O197": [-1.06, 1.44, -1.32], "Hf237": [0.22, -0.18, 2.3], "O227": [-0.13, 1.69, 1.62], "O192": [-0.23, -1.73, -1.65], "O186": [1.26, 0.47, -2.0], "O213": [-2.47, -0.9, 0.08], "Hf177": [-0.67, 0.16, -2.94], "Hf207": [-1.52, -2.69, -0.28], "Hf203": [-2.97, 0.87, -0.79], "O242": [-1.78, -0.38, 2.65], "O183": [-2.58, -0.31, -2.49], "O212": [-0.14, 3.7, 0.05]}}, "r²SCAN": {"bonds_angstrom": {"H311": {"Hf206": 1.97, "Hf237": 2.06}}, "largest_move_of_a_host_atom_angstrom": {"within 5 Å": 0.3, "beyond": 0.06}}}, "other_minima_without_the_electronic_search": {"r²SCAN": [{"bonded_to": "three Hf"}, {"eV_higher": 1.47, "bonded_to": "one O"}]}, "electrons": {"HSE06": {"those_edges_as_the_layer_of_defects_shifts_them_eV": {"valence": -4.37, "conduction": 1.31}, "peaks_that_it_adds_in_that_gap": [{"eV": -3.2, "state": "filled", "states_on_the_near_atoms": 1.8, "mostly_on": ["H311", "O216", "O197"]}], "bader_electrons_gained_by_the_electrode": -0.36, "bader_charges": {"H311": -0.53, "Hf206": 2.69, "Hf201": 2.75, "Hf237": 2.75}, "their_changes_from_the_clean_stack": {"Hf206": -0.08, "Hf201": -0.03, "Hf237": -0.02}, "spin_on_the_near_atoms_muB": 0.0, "shift_of_the_oxide's_bands_eV_by_distance_from_that_interface": {"4 Å": 0.16, "7 Å": 0.26, "10 Å": 0.31, "13 Å": 0.23, "15 Å": 0.14}}, "LAK": {"those_edges_as_the_layer_of_defects_shifts_them_eV": {"valence": -3.8, "conduction": 1.0}, "peaks_that_it_adds_in_that_gap": [{"eV": -2.9, "state": "filled", "states_on_the_near_atoms": 1.7, "mostly_on": ["H311", "O197", "O216", "O227"]}], "bader_electrons_gained_by_the_electrode": -0.37, "bader_charges": {"H311": -0.57, "Hf206": 2.72, "Hf237": 2.73}, "their_changes_from_the_clean_stack": {"Hf206": -0.06, "Hf237": -0.05}, "spin_on_the_near_atoms_muB": 0.0, "shift_of_the_oxide's_bands_eV_by_distance_from_that_interface": {"4 Å": 0.17, "7 Å": 0.25, "10 Å": 0.32, "13 Å": 0.24, "15 Å": 0.15}}, "r²SCAN": {"those_edges_as_the_layer_of_defects_shifts_them_eV": {"valence": -3.65, "conduction": 0.93}, "peaks_that_it_adds_in_that_gap": [{"eV": -2.71, "state": "filled", "states_on_the_near_atoms": 1.7, "mostly_on": ["H311", "O197", "O216", "O227"]}], "bader_electrons_gained_by_the_electrode": -0.35, "bader_charges": {"H311": -0.53, "Hf206": 2.66, "Hf237": 2.67}, "their_changes_from_the_clean_stack": {"Hf206": -0.07, "Hf237": -0.06}, "spin_on_the_near_atoms_muB": 0.0, "shift_of_the_oxide's_bands_eV_by_distance_from_that_interface": {"4 Å": 0.16, "7 Å": 0.24, "10 Å": 0.31, "13 Å": 0.23, "15 Å": 0.14}}}, "run_times": ["search of the defect's forms with the learned potential PET-MAD (311 atoms): 384 s on 16 vCPUs (AMD EPYC).", "relaxation with r²SCAN, 7 runs (310 to 311 atoms): 148 to 1,656 s each on 32 vCPUs (AMD EPYC, Intel Xeon).", "single point with r²SCAN, 4 runs (310 to 311 atoms): 524 to 1,951 s each on 32 vCPUs (AMD EPYC, Intel Xeon).", "relaxations with a learned potential, and not DFT (311 atoms): 34 s on one shared H100.", "single point with HSE06, 3 runs (310 to 311 atoms): 305 to 346 s each on one H200.", "relaxation with HSE06, 2 runs (310 to 311 atoms): 54 to 127 s each on one H200.", "single point with LAK, 2 runs (310 to 311 atoms): 1,358 to 1,902 s each on 32 vCPUs (AMD EPYC)."]}